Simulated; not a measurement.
{"formula": "BaGeOF4", "space_group": "Pbcm", "property": "point defect", "of": {"defect": "Cl on O's site"}, "method": {"name": "DD-RSH-CAM supercell at one k-point, with the atoms held where r²SCAN left them after a search in PBEsol, and corrected for its size", "program": "VASP 6.6.1, with our DFT code for the band gap and the permittivities, and pydefect 0.10.1 for the correction", "known_error": "Seventeen donors' levels were 0.19 eV from measured ones on average, but the six deeper than 0.1 eV were 0.4 off and the worst 1.7."}, "notes": ["Charges from +1 to −1 were calculated, in a supercell of 112 atoms whose images lie 10.7 Å apart. There, at one mean-value k-point, away from Γ, VASP relaxed ten defect structures with PBEsol, and then, with r²SCAN, the best at each charge that the defect held. A relaxation stops, often at its first step in the second functional, once it is predicted to gain under 4 meV more in the first or 8 meV in the second, and that gain is counted. One that runs out of steps may have up to 50 meV left. The size correction (after Kumagai and Oba) uses a static permittivity of 8.7 to 11.4 by axis.", "Only the nearest neighbours are listed, so longer bonds may be left out.", "In our tests on nine oxides of Zn, Cd or main-group metals, DD-RSH-CAM's gap was always wider than the measured one, by 0.7 eV on average. So this gap may be too wide, and levels may lie nearer one edge or both than is given.", "The remaining notes are on the crystal's structure and ground state.", "The gap of a halide in r²SCAN is typically 25 to 35% too narrow, by our tests."], "caution": "Some of these results are doubtful; see the notes after them.", "values": {"host_band_gap_eV": 9.3, "stable_charges": [1, -1], "transition_levels": [{"charges": "+1/-1", "above_valence_band_eV": 6.97, "below_conduction_band_eV": 2.33}]}, "structure": {"cell": {"a": 5.304, "b": 13.34, "c": 5.34}, "sites": [["Ba", "4d", 0.2362, 0.1008, 0.25], ["Ge", "4d", 0.1994, 0.8234, 0.25], ["O", "4c", 0.941, 0.25, 0], ["F", "4d", 0.0809, 0.4093, 0.25], ["F", "4d", 0.4902, 0.2689, 0.25], ["F", "8e", 0.321, 0.5837, 0.517]], "relaxed_in": "r²SCAN", "starting_structure": "a guess, made by putting other elements into another crystal's structure, and relaxing or resizing it with learned potentials"}, "ground_state": {"method": "r²SCAN", "program": "our DFT code", "energy_above_hull_meV_per_atom": 0, "magnetic_order": "none"}, "notes_on_the_results": {"notes": ["VASP then ran DD-RSH-CAM on three of the defect's structures and on the perfect cell, with the atoms held. Those are the states that were stable in r²SCAN or might become so, and the hybrid hasn't tested any other charge. The valence-band top is the perfect cell's highest level, moved by r²SCAN's step from its k-point to the true top, and the gap of 9.3 eV is DD-RSH-CAM's by our DFT code. DD-RSH-CAM's share of exact exchange falls from 100% at short range to 39% at long range, which is the inverse of the crystal's electronic permittivity, and is half way between at 0.3 Å.", "As the Fermi level rises through the gap, the defect's charge goes from +1 to −1. (+1/−1) lies 6.97 eV above the valence-band top and 2.33 eV below the conduction-band bottom. It takes more than one electron at once (negative U), and there the charge 0 lies 0.63 eV higher.", "Counting from the valence-band top, the study from r²SCAN's energies, in HSE06's gap of 6.3 eV, has (+1/−1) at 4.69 eV. That puts (+1/−1) 1.59 eV below HSE06's conduction-band bottom.", "At a charge of +1, it has 2 Ge at 2.30 Å, 2 O at 2.78 Å, 2 F at 2.79 Å and 2 Ba at 3.02 Å, where O had 2 Ge at 1.81 Å, 2 F at 2.62 Å, 2 O at 2.67 Å and 2 Ba at 2.86 Å, and lies 0.3 Å off the site. At a charge of −1, it has 2 Ge at 2.19 to 2.76 Å, 1 F at 2.66 Å and 2 Ba at 2.82 to 3.02 Å, where O had 2 Ge at 1.81 Å and 2 Ba at 2.86 Å, and lies 0.9 Å off the site, and 3 F atoms have moved 0.6 to 0.7 Å away from the defect's site.", "At a charge of −1, DD-RSH-CAM leaves a force of 1.0 eV/Å, net of any in the perfect cell, on an atom, so that state might gain up to some tenths of an eV by relaxing."]}, "run_times": {"this_property": ["Our DFT code, r²SCAN DFPT permittivity and Born charges with their ground state (28 atoms, 36 k-points, further k-points of its own for the field's response): 30 s on 16 vCPUs (AMD EPYC).", "Our DFT code, RPA@r²SCAN dielectric matrix at one q-point with its ground state (28 atoms, 2 k-points, 1,576 empty bands, 150 eV screening cutoff): 86 s on 16 vCPUs (Intel Xeon).", "Our DFT code, DD-RSH-CAM single point (28 atoms, 18 k-points): 1.8 min on 16 vCPUs (AMD EPYC).", "Our DFT code, DD-RSH-CAM's screened stand-in single point with band energies (28 atoms, 18 k-points, bands at 2 k-points): 1.9 min on 16 vCPUs (AMD EPYC).", "Our DFT code, r²SCAN single point (28 atoms, 36 k-points): 16 s on 4 vCPUs (AMD EPYC).", "Our DFT code, HSE06 single point with band energies (28 atoms, 18 k-points, bands at 2 k-points): 96 s on 16 vCPUs (Intel Xeon).", "Our DFT code, r²SCAN single point with band energies (28 atoms, 64 k-points, bands at 4 k-points): 31 s on 4 vCPUs (AMD EPYC).", "Our DFT code, r²SCAN DFPT Γ-point phonons, permittivity and Born charges with their ground state (28 atoms, 36 k-points, further k-points of its own for the field's response): 82 s on 16 vCPUs (Intel Xeon).", "pydefect, finite-size charge corrections, 11 runs: 2 to 3 s each on 4 vCPUs, summing to 27 s.", "Its runs, timed or not, include those on the perfect crystal, and the semilocal search for the defect's structures."]}}